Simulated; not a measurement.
{"property": "capture of carriers at a defect's level", "host": "bixbyite In₂O₃", "formula": "In2O3", "space_group": "Ia-3", "defect": "Al on a site of In", "symbol": "Al_In", "level": "(+1/0)", "lies_on": "site 1 of In's 2 kinds (6 O at a mean 2.18 Å in the crystal)", "method": "Every value is calculated by DFT, and not measured, in our plane-wave PAW DFT code. Each is under its method's name: the screened hybrid HSE06; DD-r²SCAN, which is r²SCAN with a share of 1/ε∞ = 0.232 of unscreened exact exchange; the middle-range hybrid HISS; or plain r²SCAN, whose gap is too narrow. The cell has 160 sites, on r²SCAN's lattice, with one mean-value k-point and smooth cutoffs centred on 510 eV (HSE06 and HISS) and 540 eV (DD-r²SCAN and r²SCAN). Each charge's start came from a search of many sites, shapes and spins in r²SCAN and HSE06, on an earlier build. HSE06 relaxed those starts. To find two states that a downhill path joins, one charge's structure is then given the other charge and relaxed. Each method relaxed both states at those spins, and followed each along the line through the minima, with closed shells kept unpolarised. Lower electronic states were searched for at both minima's structures, and not at the other points. The points take a looser SCF tolerance than the default, which moved a test's energy by under 0.2 meV. Where the carrier leaves its orbital on the defect, the difference of the two curves is extended as a straight line. Levels have Kumagai and Oba's correction (Phys. Rev. B 89, 195205), and count from that method's own band edges. The ions beyond the cell are added, as a second vibration that a point charge displaces, to the relaxation energies, Huang–Rhys factors, light, barriers and cross-sections. Cross-sections follow Alkauskas, Yan and Van de Walle (Phys. Rev. B 90, 075202), on each method's anharmonic curves. All take HSE06's electron–phonon coupling with the bands within 26 meV of the edge, uncorrected for the cell's charge, and a point charge's Sommerfeld factor at HSE06's harmonic mean mass. That analysis is by our own code. There is no spin–orbit coupling, dispersion term, vibrational entropy or narrowing of the gap by vibrations.", "lab_check": {"result": "This kind missed most of the marks that were set before it was compared with measurements. Only its levels passed. The figures are HSE06's, mostly for Si, Ge and GaN, and no gate oxide or silicon nitride was checked.", "levels": "Passed in HSE06 and DD-r²SCAN, and missed in the other two. 55 of 57 were found, and missed by 0.13 eV on average (10% of the gap), and by up to 0.67. DD-r²SCAN's missed by 0.13, HISS's by 0.18 and r²SCAN's by 0.28. Differences within a host missed by 0.14 eV, which is 90% of their mean size, though those over 0.2 eV had the right sign in 93% of pairs. The only three in oxides (Ga₂O₃ and ZnO) were all about 0.4 eV too shallow (34 to 71% of their depth). HSE06's gaps of GaN and AlN are 8% too narrow, and the other hybrids' 5 to 16% too wide. Oxides' gaps may be further off.", "relaxation_energies": "Missed. 20 were too large by 0.17 eV on average (53% of the measured mean), as an offset and not a factor, and the other hybrids' were larger still. In GaN about 0.07 eV of that comes from how the measured ones are defined. Changes within a host were good to 28%, and those over 0.1 eV had the right sign in 96% of pairs. Ten phonon energies were 37% too low, largely as they leave out the ions beyond the cell.", "light": "Missed. All 16 energies were too low, by 0.45 eV on average (17%; DD-r²SCAN's missed by 12% and HISS's by 11%) and by up to 1.3 in ZnO, though changes over 0.2 eV within a host all had the right sign. Ten widths in GaN were within 11% on average, but their order was unreliable.", "cross_sections": "Missed badly. 30 of 44 got a value. The 16 that release under three times their relaxation energy were off by a median factor of 10, and by up to 10⁵. The other 14 were off by a median factor of about 6,000, and by up to 10¹⁰ or more, nearly all too low, as were all 7 at attractive centres.", "barriers": "Missed. The cross-sections' own had a value for only 11, which missed by 0.02 eV on average, or as much as their size. Of the 16 classical barriers on the curves, 8 were under 0.1 eV, and the rest were 0.12 to 2.3 eV. So a high barrier or a small cross-section here doesn't show that the real capture is slow."}, "known_error": "A random sample, of 69 levels of 25 defects, was repeated in HSE06 in a cell about twice as large, at one k-point. In gaps over 2 eV the levels moved by 0.3% of the gap on average, the relaxation energies by 1.5% of their mean and the barriers by 5% of theirs. In narrower gaps those were 1.3%, 7% and 27%, the last mostly in a few cases. Cross-sections typically moved under twofold, but at worst by over 10⁵ (in Ge). By the later, fuller set of those repeats, about one in nine distances between the minima, and one in seven Huang–Rhys factors, moved by 10% or more. Searching 26 crossings in all coordinates changed their barriers by about 20% of their mean, and lowered 5 by over 0.1 eV. In a small cell, VASP's HSE06 repeated 172 sums of the two relaxation energies to 0.3% of their mean in the wider gaps, and to 0.5% in the narrower. In one more it ended in another electronic state, and was 55% higher. A barrier that rests on an extended curve is rough. Searching 61 defects again, with three times the random moves, found a lower state at 7 of their 183 stable charges (4%).", "definitions": "Q is the mass-weighted distance along the straight line from the higher charge's minimum (x = 0) to the lower's (x = 1). A charge's relaxation energy is its energy at the other's structure above its own minimum. Its phonon energy is from the cell's curvature along Q about that minimum, and its Huang–Rhys factor counts the phonons in its relaxation. A barrier on the curves is the least classical energy at which the two states meet, with the carrier at its band's edge. Tunnelling or a crossing off the line can make a real activation energy far lower, and a repulsive centre's field adds to it. Marcus's is (released − λ)²/4λ, for the mean relaxation energy λ, where the two are within twofold. A capture is inverted if it releases more than the final charge's relaxation energy. Light's energies are vertical ones, between the level and that band's edge. They're given where they lie in the gap and both charges keep the carrier on the defect, and don't show that it glows. A width is at half height, for a Gaussian. It takes one vibration along the line for all those in the cell, and so is narrower than they would give wherever soft and stiff ones both take part. A cross-section is for direct capture by many phonons alone, into one final structure, and is the coefficient over √(3kT/m), with the density-of-states mass. It leaves out capture through excited or hydrogen-like states, other vibrations, Auger capture and light, so a real one can be far larger. The carrier is taken to be in its band, though many oxides trap holes by themselves. A host's atom between the sites, with an empty site beside it, has sometimes just swung aside by about 1 Å, with its bonds whole. A small v is a vacancy.", "notes_with_values_in_HSE06_unless_they_name_another_method": ["In this host HSE06 traps a hole with no defect, about 0.12 eV from its band's edge. So a defect binds one only by as much as its level is deeper than that.", "Some of these results are doubtful; see the notes after them."], "band_gap_eV": {"HSE06": 2.6, "DD-r²SCAN": 3.52, "HISS": 3.55, "r²SCAN": 1.67}, "level_above_valence_band_eV": {"HSE06": 0.34, "DD-r²SCAN": 0.86, "HISS": 0.81}, "distance_between_the_minima_u½Å": {"HSE06": 2.68, "DD-r²SCAN": 3.05, "HISS": 3.24}, "longest_move_of_an_atom_Å": {"HSE06": 0.17, "DD-r²SCAN": 0.22, "HISS": 0.25}, "part_of_each_relaxation_energy_from_ions_beyond_the_cell_eV": 0.22, "states": [{"charge": 1, "net_spin_μB": 1, "structure_in_HSE06": "One Al lies on a 6-fold site of In, with 6 O at 1.91 to 2.02 Å.", "relaxation_is_a_rough_one_from_an_extended_curve_in": "HSE06, DD-r²SCAN and HISS", "relaxation_energy_eV": {"HSE06": 0.73, "DD-r²SCAN": 0.98, "HISS": 1.18}, "phonon_energy_meV": {"HSE06": 27, "DD-r²SCAN": 28, "HISS": 29}, "Huang_Rhys_factor": {"HSE06": 22.0, "DD-r²SCAN": 30.0, "HISS": 37.0}}, {"charge": 0, "net_spin_μB": 0, "structure_in_HSE06": "One Al lies on a 6-fold site of In, with 6 O at 1.99 to 2.00 Å.", "relaxation_energy_eV": {"HSE06": 1.15, "DD-r²SCAN": 1.36, "HISS": 1.49}, "phonon_energy_meV": {"HSE06": 34, "DD-r²SCAN": 35, "HISS": 35}, "Huang_Rhys_factor": {"HSE06": 30.0, "DD-r²SCAN": 36.0, "HISS": 39.0}}], "electron_capture": {"reaction": "Al_In(+1) + e⁻ → Al_In(0)", "centre": "attractive", "energy_released_eV": {"HSE06": 2.26, "DD-r²SCAN": 2.66, "HISS": 2.74}, "Marcus's_barrier_eV": {"HSE06": 0.46, "DD-r²SCAN": 0.48, "HISS": 0.37}, "emitted_light_eV": {"HSE06": 1.11, "DD-r²SCAN": 1.3, "HISS": 1.25}, "its_width_at_0_K_eV": {"HSE06": 0.53, "DD-r²SCAN": 0.54, "HISS": 0.55}, "doubts_on_the_cross_section": "An attractive centre often captures much faster through its hydrogen-like states.", "direct_multiphonon_cross_section_at_300_K_cm²": {"HSE06": 2.6e-18, "DD-r²SCAN": 3e-19, "HISS": 6.3e-19}, "its_range_among_the_hybrids_in_decades": 0.9, "in_HSE06": {"coupling_eV_per_u½Å": 0.011, "coupling_taken_at": "Al_In(+1)", "Sommerfeld_factor_at_300_K": 7.3, "coefficient_at_300_K_cm³_per_s": 6.6e-11, "cross_section_cm²": {"150 K": 4.7e-19, "450 K": 8.2e-18}, "its_activation_energy_near_300_K_eV": 0.08}}, "hole_capture": {"reaction": "Al_In(0) + h⁺ → Al_In(+1)", "centre": "neutral", "energy_released_eV": {"HSE06": 0.34, "DD-r²SCAN": 0.86, "HISS": 0.81}, "barrier_rests_on_an_extended_curve_in": "HSE06, DD-r²SCAN and HISS", "barrier_on_the_curves_eV": {"HSE06": 0.07, "DD-r²SCAN": 0.0, "HISS": 0.04}, "Marcus's_barrier_eV": {"HSE06": 0.1, "DD-r²SCAN": 0.02, "HISS": 0.05}, "absorbed_light_that_frees_the_carrier_eV": {"HSE06": 1.49, "DD-r²SCAN": 2.22, "HISS": 2.3}, "direct_multiphonon_cross_section_at_300_K_cm²": {"HSE06": 5.3e-16, "DD-r²SCAN": 7.3e-15, "HISS": 2.2e-15}, "its_range_among_the_hybrids_in_decades": 1.1, "in_HSE06": {"coupling_eV_per_u½Å": 0.012, "coupling_taken_at": "Al_In(+1)", "Sommerfeld_factor_at_300_K": 1.0, "coefficient_at_300_K_cm³_per_s": 2.8e-09, "cross_section_cm²": {"150 K": 3.3e-16, "450 K": 6.9e-16}, "its_activation_energy_near_300_K_eV": 0.02}}, "agreement_between_methods": {"the_level_lies": {"in the gap's lower half": "HSE06, DD-r²SCAN and HISS"}, "the_lower_barrier_on_the_curves_is": {"the hole's": "HSE06, DD-r²SCAN and HISS"}, "the_electron's_capture_is": {"inverted": "HSE06, DD-r²SCAN and HISS"}, "the_hole's_capture_is": {"not inverted": "HSE06, DD-r²SCAN and HISS"}, "range_of_λ_among_the_hybrids_as_percent_of_its_mean": 34}, "atoms_in_HSE06": {"orbital_that_takes_the_carrier": "By Löwdin's projections at x = 0.5 and one k-point, which can make like atoms differ, it has 45% on O3 (mostly p), 23% on O4 (mostly p) and 8% on O7 (mostly p), and 4% on the half of the atoms that is furthest from the defect.", "bonds_and_near_distances_that_change_most_Å_from_+1_to_0": ["O3–O4 2.44 → 2.65", "In3–O3 2.398 → 2.230", "In4–O4 2.321 → 2.163", "In2–O3 2.384 → 2.239", "In5–O3 2.303 → 2.163", "In1–O4 2.320 → 2.229", "O1–Al1 1.909 → 1.995"], "columns": "atom | place at x = 0, in Å from the defect's middle | move to x = 1, in Å | moments at x = 0 and 1, in μB | Bader charges likewise", "nearest_atoms": ["Al1 | 0.00 0.00 0.00 | -0.09 0.08 -0.02 | 0.00 0.00 | 2.58 2.58", "O1 | 1.19 -0.75 1.29 | -0.01 0.01 -0.01 | 0.00 0.00 | -1.43 -1.41", "O2 | 0.76 -1.24 -1.27 | -0.03 0.01 -0.01 | 0.01 0.00 | -1.42 -1.41", "O3 | -1.29 0.80 -1.26 | -0.07 0.11 -0.05 | 0.61 0.00 | -1.03 -1.41", "O4 | -0.94 1.36 1.08 | 0.02 0.02 0.17 | 0.25 0.00 | -1.27 -1.41", "O5 | -1.37 -1.22 0.82 | -0.02 0.03 -0.01 | 0.00 0.00 | -1.40 -1.41", "O6 | 1.24 1.35 -0.86 | -0.03 0.00 0.02 | 0.00 0.00 | -1.40 -1.41", "In1 | -2.25 0.01 2.44 | 0.02 0.04 0.03 | 0.00 0.00 | 1.97 1.96", "In2 | -0.04 2.62 -2.17 | -0.08 -0.06 0.01 | 0.00 0.00 | 1.96 1.96", "In3 | -2.65 2.29 0.02 | 0.08 -0.07 -0.01 | 0.00 0.00 | 1.95 1.96", "In4 | -0.07 2.62 2.83 | -0.01 -0.03 0.00 | 0.01 0.00 | 1.96 1.97", "In5 | -3.04 0.04 -2.55 | 0.09 0.03 0.03 | 0.00 0.00 | 1.97 1.97", "O7 | -1.44 -0.83 -3.61 | 0.00 -0.06 -0.08 | 0.07 0.00 | -1.28 -1.31"]}, "curves_in_HSE06": {"columns": "x | Q in u½Å | the cell's energy in eV above its own minimum, of Al_In(+1) | of Al_In(0). Brackets mark a point that the curve leaves out, as one charge's electrons are changing their state there or before it, and a dash one that wasn't obtained.", "points": ["-1.98 | -5.31 | 2.596 | (6.124)", "-1.45 | -3.90 | 1.399 | (4.762)", "-0.96 | -2.57 | 0.605 | 3.291", "-0.49 | -1.31 | 0.153 | 1.976", "0.00 | 0.00 | 0.000 | 0.928", "0.25 | 0.67 | 0.038 | 0.532", "0.50 | 1.34 | 0.143 | 0.241", "0.75 | 2.01 | 0.294 | 0.062", "1.00 | 2.68 | (0.402) | 0.000", "1.38 | 3.70 | (0.543) | 0.149", "1.76 | 4.72 | (0.988) | 0.612", "2.13 | 5.73 | (1.765) | 1.413", "2.52 | 6.76 | – | 2.615"]}, "host_crystal": {"primitive_cell_Å": ["5.0785 5.0785 5.0785", "5.0785 -5.0785 -5.0785", "-5.0785 5.0785 -5.0785"], "supercell_matrix": [[-1, 1, 0], [-1, -1, -2], [-1, -2, -1]], "nearest_image_Å": 14.4, "means_over_directions_in_r²SCAN": {"optical_permittivity": 4.31, "static_permittivity": 10.5, "mean_longitudinal_optical_phonon_meV": 70}, "masses_of_one_band_and_valley_in_HSE06": {"electron": {"density_of_states": 0.22, "harmonic_mean": 0.22}, "hole": {"density_of_states": 5.0, "harmonic_mean": 4.4}}}, "notes_on_the_results": {"notes_with_values_in_HSE06_unless_they_name_another_method": ["This Al_In(+1) lies 0.06 eV above the lowest that was found at that charge, which lies on site 2 of In's 2 kinds (6 O at a mean 2.19 Å in the crystal). The level between the two charges' lowest states, which needs a change of site, is at 0.41 eV from the valence band's edge.", "In r²SCAN a carrier spread over the cell on relaxing, so there are no values.", "With no defect, this host traps two holes in HSE06 as an O–O bond, and this level is little deeper than that, if at all. "]}, "run_times": ["HSE06 relaxation and search for lower electronic states in our DFT code, 4 runs (160 atoms): 21 to 57 s each on one H100.", "HSE06 in our DFT code: both charges' relaxations, the points of both curves, and the searches for lower electronic states (160 atoms): 219 s on one H100.", "HSE06 relaxation of the perfect supercell, and band edges in the primitive cell, in our DFT code (160 atoms): 18 s on one H200.", "HSE06 electron–phonon couplings with the band edges in our DFT code (160 atoms): 178 s on one H100.", "DD-r²SCAN in our DFT code: both charges' relaxations, the points of both curves, and the searches for lower electronic states (160 atoms): 366 s on one H100.", "DD-r²SCAN relaxation of the perfect supercell, and band edges in the primitive cell, in our DFT code (160 atoms): 17 s on one H100.", "HISS in our DFT code: both charges' relaxations, the points of both curves, and the searches for lower electronic states (160 atoms): 333 s on one H100.", "HISS relaxation of the perfect supercell, and band edges in the primitive cell, in our DFT code (160 atoms): 38 s on one H200.", "r²SCAN in our DFT code: both charges' relaxations, the points of both curves, and the searches for lower electronic states (160 atoms): 1,158 s on 32 vCPUs (Intel Xeon).", "r²SCAN relaxation of the perfect supercell, and band edges in the primitive cell, in our DFT code (160 atoms): 28 s on 32 vCPUs (AMD EPYC)."]}